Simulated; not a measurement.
{"formula": "BaZnO2", "space_group": "P3_121", "property": "point defect", "of": {"defect": "La on Ba's site"}, "method": {"name": "DD-RSH-CAM supercell at one k-point, with the atoms held where r²SCAN left them after a search in PBEsol, and corrected for its size", "program": "VASP 6.6.1, with our DFT code for the band gap and the permittivities, and pydefect 0.10.1 for the correction", "known_error": "Seventeen donors' levels were 0.19 eV from measured ones on average, but the six deeper than 0.1 eV were 0.4 off and the worst 1.7."}, "notes": ["Charges from +1 to −1 were calculated, in a supercell of 72 atoms whose images lie 10.2 Å apart. There, at one mean-value k-point, away from Γ, VASP relaxed nine defect structures with PBEsol, and then, with r²SCAN, the best at each charge that the defect held. A relaxation stops, often at its first step in the second functional, once it is predicted to gain under 4 meV more in the first or 8 meV in the second, and that gain is counted. One that runs out of steps may have up to 50 meV left. The size correction (after Kumagai and Oba) uses a static permittivity of 13.2 to 14.4 by axis.", "This La has its usual valence at a charge of +1, so at −1 the last electrons may be trapped on the host's atoms beside it. Only the nearest neighbours are listed, so longer bonds may be left out.", "In our tests on nine oxides of Zn, Cd or main-group metals, DD-RSH-CAM's gap was always wider than the measured one, by 0.7 eV on average. So this gap may be too wide, and levels may lie nearer one edge or both than is given.", "The remaining notes are on the crystal's structure and ground state.", "The gap in r²SCAN is typically 20 to 30% too narrow, by our tests."], "caution": "Some of these results are doubtful; see the notes after them.", "structure": {"cell": {"a": 5.88, "c": 6.729}, "sites": [["Ba", "3a", 0.3458, 0, "1/3"], ["Zn", "3b", 0.4162, 0, "5/6"], ["O", "6c", 0.1269, 0.7035, 0.9592]], "relaxed_in": "r²SCAN", "starting_structure": "a measured one from the Crystallography Open Database"}, "values": {"host_band_gap_eV": 5.44, "stable_charges": [1, -1], "further_charges_may_be_stable": true, "transition_levels": [{"charges": "+1/-1", "above_valence_band_eV": 5.3, "below_conduction_band_eV": 0.15}]}, "ground_state": {"method": "r²SCAN", "program": "our DFT code", "energy_above_hull_meV_per_atom": 0, "magnetic_order": "none"}, "notes_on_the_results": {"notes": ["VASP then ran DD-RSH-CAM on three of the defect's structures and on the perfect cell, with the atoms held. Those are the states that were stable in r²SCAN or might become so, and the hybrid hasn't tested any other charge. The valence-band top is the perfect cell's highest level, moved by r²SCAN's step from its k-point to the true top, and the gap of 5.4 eV is DD-RSH-CAM's by our DFT code. DD-RSH-CAM's share of exact exchange falls from 100% at short range to 26% at long range, which is the inverse of the crystal's electronic permittivity, and is half way between at 0.4 Å.", "As the Fermi level rises through the gap, the defect's charge goes from +1 to −1. (+1/−1) lies 5.30 eV above the valence-band top and 0.15 eV below the conduction-band bottom. It takes more than one electron at once (negative U), and there the charge 0 lies 0.12 eV higher by a hydrogen-like estimate.", "At a charge of +1, it has 6 O at 2.41 to 2.81 Å and 2 Zn at 3.15 Å, where Ba had 6 O at 2.66 to 2.96 Å and 2 Zn at 3.19 Å. At a charge of −1, it has 5 O at 2.26 to 2.66 Å and 2 Zn at 3.12 to 3.28 Å, where Ba had 6 O at 2.66 to 2.96 Å and 2 Zn at 3.19 Å, and one Zn atom has moved 0.9 Å off its site.", "In DD-RSH-CAM some of the charge is in a band at a charge of 0, so that state is left out.", "Where this defect's charge is −1, an atom has left its site, or a carrier lies some way off, so the defect has no clear centre. The size correction's point charge is then put at whichever of several places, among the defect's parts, makes the correction largest. One point charge describes so extended a defect only roughly, so that energy and its levels are less sure.", "Where La has a partly filled d or f shell, its levels are less sure, since its structures and spins are r²SCAN's, and a hybrid too can misplace such a shell. At a charge of −1 each of the search's usual starting structures that settled in PBEsol left the extra electrons in its conduction band, which lies too low, or just below it, in an orbital that reaches far from the defect. In the perfect supercell, the best of nine other k-points puts the lowest empty level 0.81 eV higher than the usual one does. So four distorted starting structures were relaxed again at that k-point, whose total energies can't be set against the usual one's. The lowest structure that kept those electrons localised was relaxed in r²SCAN at the usual k-point, and kept them there too. Their orbital's largest share, 34%, is on one Zn.", "A charge of 0 came out stable in r²SCAN, and here its energy is only an estimate, so the level that skips it may be false."]}, "run_times": {"this_property": ["Our DFT code, r²SCAN DFPT permittivity and Born charges with their ground state (12 atoms, 100 k-points, 100-point k-mesh for the density and further k-points of its own for the field's response): 10 s on 16 vCPUs (AMD EPYC).", "Our DFT code, RPA@r²SCAN dielectric matrix at one q-point with its ground state (12 atoms, 9 k-points, 841 empty bands, 150 eV screening cutoff): 28 s on 16 vCPUs (AMD EPYC).", "Our DFT code, DD-RSH-CAM single point (12 atoms, 4×4×4 k-mesh): 33 s on 16 vCPUs (AMD EPYC).", "Our DFT code, DD-RSH-CAM's screened stand-in single point with band energies (12 atoms, 4×4×4 k-mesh, bands at 1 k-point): 39 s on 16 vCPUs (AMD EPYC).", "Our DFT code, r²SCAN single point (12 atoms, 4×4×4 k-mesh): 11 s on 4 vCPUs (Intel Xeon Platinum 8488C).", "Our DFT code, HSE06 single point with band energies (12 atoms, 4×4×4 k-mesh, bands at 1 k-point): 26 s on 16 vCPUs (AMD EPYC).", "Our DFT code, r²SCAN single point with band energies (12 atoms, 5×5×5 k-mesh, bands at 4 k-points): 8 s on 4 vCPUs (AMD EPYC 9R45).", "Our DFT code, r²SCAN DFPT Γ-point phonons, permittivity and Born charges with their ground state (12 atoms, 100 k-points, 100-point k-mesh for the density and further k-points of its own for the field's response): 86 s on 4 vCPUs (AMD EPYC 9R45).", "pydefect, finite-size charge corrections, 11 runs: 2 to 5 s each on 4 vCPUs, summing to 29 s.", "Its runs, timed or not, include those on the perfect crystal, and the semilocal search for the defect's structures."]}}